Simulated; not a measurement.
{"formula": "Cs2Cu2F7", "space_group": "C2/m", "property": "band gap", "method": {"name": "HSE06, without phonons or spin–orbit coupling", "program": "dft", "known_error": "In our tests on 44 magnetic insulators of 3d metals, HSE06 missed the measured gap, mostly an edge of absorption, by 0.7 eV on average, and was usually too wide."}, "notes": ["Whether the gap is direct is judged in the zone of the magnetic cell, which is twice as large as the crystal's primitive cell and folds its bands.", "The remaining notes are on the crystal's structure and ground state.", "r²SCAN can choose the wrong magnetic order, or give one to a crystal that really has none."], "caution": "The crystal's structure or ground state is in some doubt; see the notes after the results.", "structure": {"cell": {"a": 6.357, "b": 13.409, "c": 4.837, "beta": 114.06}, "sites": [["Cs", "4g", 0, 0.1706, 0], ["Cu", "4i", 0.3252, 0, 0.6646], ["F", "2c", 0, 0, 0.5], ["F", "4i", 0.3547, 0, 0.177], ["F", "8j", 0.184, 0.3662, 0.3376]], "relaxed_in": "r²SCAN", "starting_structure": "a calculated one from the Alexandria database"}, "values": {"band_gap_eV": 1.13, "gap_type": "direct", "least_direct_gap_eV": 1.13, "sizes_of_the_largest_moments_within_atomic_spheres_μB": {"Cu": 0.48}}, "ground_state": {"method": "r²SCAN", "program": "dft", "energy_above_hull_meV_per_atom": 70, "band_gap_eV": 0.71, "magnetic_order": "antiferromagnetic", "kind_of_order_is_decided_in_this_method": false}, "notes_on_the_results": {"notes": ["The remaining notes are on the crystal's structure and ground state.", "The magnetic order is undecided, since the lowest states are too close to rank with confidence.", "The gap depends on the order: in r²SCAN and on the same k-points, another state, with a net moment of 1.0 μB per formula unit, has a gap that is 0.18 eV narrower."]}, "run_times": {"this_property": ["HSE06 single point with band energies, 2 runs (22 atoms, 24 k-points, bands at 8 k-points, spin-polarised): 92 s to 2.2 min each on 16 vCPUs (Intel Xeon).", "PBEsol+U single point, 2 runs (22 atoms, 8 k-points, spin-polarised): 7 to 18 s each on 4 vCPUs (Intel Xeon).", "PBEsol+U search for the lowest filling of the orbitals (22 atoms, 8 k-points, spin-polarised, light settings): 2.0 min on 4 vCPUs (Intel Xeon).", "Together these used 69 vCPU-minutes."]}}